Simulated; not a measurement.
{"title": "Selective deposition: MoCl₅ [molybdenum pentachloride] on a layer of the inhibitor Si(nPr)(OMe)₃ [trimethoxy(propyl)silane] on bare Co(0001)", "layer": {"molecules_in_the_full_cell": 2, "molecules_per_nm2": 1.4, "note": "The layer is taken as given here, whether or not it would form and last at a process's temperature."}, "notation": "A star marks what is bound to the surface, and an inhibitor's group is written as its formula in square brackets.", "series": [{"series": "Selective deposition: MoCl₅ [molybdenum pentachloride] on a layer of Si(nPr)(OMe)₃ [trimethoxy(propyl)silane] on each surface", "what_changes": "the surface"}, {"series": "Selective deposition: each precursor on a layer of Si(nPr)(OMe)₃ [trimethoxy(propyl)silane] on bare Co(0001)", "what_changes": "the precursor"}, {"series": "Selective deposition: MoCl₅ [molybdenum pentachloride] on a layer of each inhibitor on bare Co(0001)", "what_changes": "the inhibitor"}], "method": {"slab": "The slab was cut from the bulk crystal, with 4 atomic layers. The lowest 2 are held at the bulk's places. Its pattern was then repeated in a wider cell. Learned potentials proposed the layer's packing. For this record DFT relaxed all but the 56 held atoms of the slab's 162 (Co₁₁₂Si₂C₁₂H₃₀O₆), in a periodic cell of 13.03 by 13.03 Å at 120° (1.47 nm²) that is 25 Å high. Those atoms and that height are the full layer's.", "dft": "Plane-wave PAW DFT, with a cutoff of 540 eV (around which the plane waves fade out), a 2×2 mesh of k-points shifted from Γ by 0.5 and 0.5 of a step, Gaussian smearing of 0.2 eV and a dipole correction. Each gas is one molecule in a box, at the same cutoff. Structures were converged on r²SCAN+rVV10's own forces, to 0.05 eV/Å, or at worst 0.1, unless a doubt says otherwise, by our optimiser, in which a learned potential only chooses the next point. Each energy is then a single point with a search for lower electronic states, magnetic ones included. That search keeps the slab's magnetic order. The values in optB88-vdW and rev-vdW-DF2 are such single points on r²SCAN+rVV10's structures, and not those methods' own minima or saddles.", "search": "The structures were proposed by the potential PET-MAD (PET-MAD-S 1.6, learned from r²SCAN without spin), with D3(BJ) added. It binds molecules too strongly to a magnet, so its paths are less sure here. For binding, the whole precursor was dropped on the layer from up to 32 starts, and the lowest were briefly annealed with the layer. A reaction's own start counts as bound too, unless the potential's way in to it has a hump that would hinder it. A lower start behind such a hump is noted, or listed as a reaction if it binds by over 1.8 eV. Each search's energies count from the lowest, in DFT, of a few forms of the layer alone, among them any lower one that it had itself made. These reactions were searched, unless a note says otherwise: the sort that is fastest on the clean face and up to two others, at the roomiest places that the layer leaves, and the likeliest of a few sorts of attack on the inhibitor. For each, the precursor was lowered into the layer from up to 32 starts, held with its bonds half made, and annealed. The lowest structures were climbed to saddles, or scanned along those bonds. Where the top was low, the precursor was also drawn back out by stages, to look for a higher point on its way in. DFT then converged the best path's top and its products, but didn't follow the path between them. A saddle has a negative curvature in DFT along the reacting bonds, and may have soft unstable motions besides. Where none was reached, the top is a structure that springs held, without the springs' energy, which can lie above or below the true saddle. Where the way in has a top too, the values are for the one whose free energy at 500 K is estimated to be higher, and each rate takes whichever is higher by its own method and temperature. A second learned potential also annealed some of the best structures, and its structure is used where DFT found that clearly lower. A lower pose or path, or another reaction altogether, may exist.", "warnings": "The optimiser's points go through the program's interface for dynamics, which can warn of a trajectory's energy whenever the search jumps to an unrelated structure. A real change of electronic state at a given structure shows against its single point, and is then listed as a doubt.", "states": "All of these are r²SCAN+rVV10's, unless a key names another method. An atom's number is its place in the cell, and a bonded neighbour is any atom within about 1.3 times the sum of the covalent radii, which at a saddle can be a mere contact. Energies count from the surface before the step, with any arriving gas far away. Atoms' moments are Hirshfeld's. The dipole is the whole cell's, and is positive where its positive end is on top. The room above a site is the mean distance to the inhibitors' nearest heavy atom from points 1.5, 3 and 4.5 Å above it, each counted up to 6 Å. Positions are those of the precursor and the atoms that hold it, with the vacuum along +z.", "rates": "Rates are by transition-state theory, from each named method's energies on r²SCAN+rVV10's structures, with a value for each temperature. The spread is the range of the methods' logarithms. rev-vdW-DF2 and optB88-vdW are close kin, so their agreement shows little. Gases are ideal, with their translation, rigid rotation, symmetry number and spin. Vibrations from the clean face are r²SCAN+rVV10's harmonic ones for the same sort of state without the inhibitor, so they leave out any entropy that crowding takes. Estimated vibrations come from a rule of ours, which turns a gas's rigid motions into soft vibrations and is fitted to calculated ones, so their prefactors are only typical ones. On 919 calculated states, most of them outside that fit, it misses the free energy's thermal part by 12% on average (about 13-fold in a rate at 280 °C), and by far more with bulky ligands, so it's shifted to match a like calculated state where there is one. Every site is taken to cover 0.2 nm², to match the calculated one, to ignore its neighbours and to trap each molecule that strikes it while it's empty. Desorption follows from that by detailed balance. “At once” marks a constant over kT/h, about 10¹³ s⁻¹, where this theory fails and no spread is given. A reaction's rate is how fast an unreacted site is converted for good, if that were its only reaction. A product can fall back until its by-product leaves, or until a further step uses it up, which is assumed to take a second. Only the time that a site spends unreacted is counted, so a rate can exceed that step's. A reaction with no barrier, whose product lies below the bound molecule, is taken straight from the gas, with no wait as that molecule, so its rate is an upper limit. The rate includes the wait for a molecule, so it can't exceed the collisions, and methods that all reach that limit may still differ on the barrier. Tunnelling, other conformers and a weakly bound molecule's free gliding are left out, so the spread isn't the whole error. These are single steps on an ideal face, and not rates of growth."}, "known_errors": ["This method's transition states missed our check against measurements: r²SCAN+rVV10 put 18 of 19, mostly of small molecules on silicon and metals, lower against the gas than experiments do, and was off by 0.38 eV on average (76% of their mean size, or 3.7 decades in a rate at 250 °C), and rev-vdW-DF2 by 0.30 eV (59%). A second check judged r²SCAN+rVV10's mean errors by pass marks that we fixed beforehand. Its measurements are mostly of small molecules, and its desorptions mostly of weakly bound ones, near 200 K. The 55 free-energy barriers to desorption from metals were 22% off, mostly too high, which passes, but is no better than guessing one value for all (rev-vdW-DF2 was 30% off, mostly too low, and misses). Without Au and Ag r²SCAN+rVV10's error is 32%, which would miss. The 31 on bare oxides and graphite were 18% off, which passes (rev-vdW-DF2 was 29% off, and misses). The 20 prefactors of desorption were 1.5 decades off, mostly too high, which only just passes, but is no better than guessing one value for all. The 16 free-energy barriers to a first reaction on metals were 26% off, mostly too low, which misses (rev-vdW-DF2 was 26% off, mostly too low, and misses). The 14 free-energy barriers to a layer's decomposition on metals were 51% off, mostly too high, which misses, and is no better than guessing one value for all (rev-vdW-DF2 was 50% off, and misses). The worst was four times too high, in a perfect layer that left its fragments no free site, and 3 more layers gave no value. The 10 chances that a precursor reacts at a collision were 4.2 decades off, too high in 8, which misses, and is no better than guessing one value for all (rev-vdW-DF2 was 4.0 decades off, too high in 8, and misses). About half of those references are our estimates from the dose that saturates a face, whereas the calculation is for its best site. The 12 chances that H₂ or CH₄ reacts at a collision with a metal were 1.6 decades off, too high in 12, which passes (rev-vdW-DF2 was 1.0 decades off, too high in 10, and passes). The 43 full layers' densities were 27% off, which misses. On metals the outcome was right for 42 of 43 molecules that react on heating, and 18 of 27 that leave whole, which misses. Another 5 of its slowest cases hadn't ended. No rate was checked for a precursor of Mo, Ru or Hf, on a native oxide, or for any precursor on a layer.", "The layer is one packing in a small periodic cell, on an ideal slab, and a missing molecule repeats in every cell. A real layer has a range of gaps, and boundaries and dirt, and can spread aside to make room. A co-reactant can also change it, as by hydrolysing a silane's remaining ligands. So these numbers don't say whether a real film grows. No barrier in a layer has been checked against a measurement.", "Forty cases on layers were searched again, from another seed and with twice the effort. In r²SCAN+rVV10, 76 bound states moved by 0.06 eV on average (5% of the binding), and three were lower by 0.2 to 0.9 eV. 126 reactions' tops moved by 0.15 eV (13% of their mean distance from the gas's level): 12 were lower by 0.2 to 1.3 eV, and 14 higher by 0.2 to 1.0. So the fastest rate at 250 °C moved over a hundredfold on 17 of 75 faces. Both searches share their potentials and their rules for sites, and can miss the same path.", "Outside the rates, energies are electronic ones, extrapolated to no smearing, with no zero-point, thermal or entropy terms and no spin–orbit coupling. They hold for this slab and coverage, and the slab's size wasn't varied for this case.", "These are calculated steps on ideal slabs, and no forecast of whether or where a film grows, even where the methods agree. A rule that we built on such steps called 22 of 50 published cases of selective deposition rightly (44%), where always saying “no selectivity” gets 25."], "doubts": ["Some of these results are doubtful; see the notes after them."], "on_the_layer_with_one_molecule_missing": {"the_layer_alone": {"room_above_the_roomiest_site_Å": 5.1, "moments_muB": {"cell": 199.52}, "work_function_eV": 3.99, "cell's_moment_by_method_muB": {"r²SCAN+rVV10": 199.5, "rev-vdW-DF2": 184.6, "optB88-vdW": 183.8}, "dipole_e_Å": 0.94}, "binding": {"value": {"quantity": "adsorption energy of the whole precursor, which is negative where it binds", "eV": {"r²SCAN+rVV10": -4.92, "optB88-vdW": -4.27, "rev-vdW-DF2": -4.26}, "agreement": "The slab's 3 methods with dispersion agree on the sign, and span 0.66 eV, or 13% of r²SCAN+rVV10's value."}, "held_by": "bonding of its Mo to the face's Co and bonding of its Cl to the face's Co", "shortest_distances_Å": {"its Cl to the face's Co": 2.36, "its Mo to the face's Co": 2.57}, "height_of_its_Mo_above_the_undisturbed_layer's_highest_heavy_atom_Å": -1.8, "bader_charge_of_the_bound_molecule_e": -1.59, "notes": ["optB88-vdW's values are less sure, since the program warned of the bound precursor (changed order).", "rev-vdW-DF2's values are less sure, since the program warned of the bound precursor (changed order)."]}, "reactions": [{"sort": "scission of its Mo–Cl bond", "equation": "MoCl₅ → MoCl₄* + Cl*, where the product has changes beyond this equation (2 more Cl parted from the Mo)", "outcome": "DFT converged a saddle. On the way in between the inhibitors, the potential found no hump that lay above both its own top of the reaction and a level 1.1 eV under the gas.", "doubts": ["Some of these results are doubtful; see the notes after them."], "values": [{"quantity": "energy of the saddle, from the layer and the gas apart", "eV": {"r²SCAN+rVV10": -4.88, "optB88-vdW": -4.05, "rev-vdW-DF2": -4.03}, "agreement": "The slab's 3 methods with dispersion agree on the sign, and span 0.85 eV, or 17% of r²SCAN+rVV10's value."}, {"quantity": "barrier, from the bound precursor to the saddle", "eV": {"r²SCAN+rVV10": 0.04, "optB88-vdW": 0.22, "rev-vdW-DF2": 0.22}, "agreement": "The slab's 3 methods with dispersion span 0.18 eV, about a value near zero."}, {"quantity": "reaction energy with all the products on the surface, from the layer and the gas apart", "eV": {"r²SCAN+rVV10": -5.21, "optB88-vdW": -4.82, "rev-vdW-DF2": -4.82}, "agreement": "The slab's 3 methods with dispersion agree on the sign, and span 0.39 eV, or 7% of r²SCAN+rVV10's value."}], "notes": ["optB88-vdW's values are less sure, since the program warned of the reaction's top (lower energy magnetic state).", "rev-vdW-DF2's values are less sure, since the program warned of the reaction's top (lower energy magnetic state)."], "states": [{"state": "the reaction's top", "energy_eV": -4.88, "lengths_Å": {"Mo138–Cl139": 3.01, "Cl139–Co108": 3.37}, "height_of_its_Mo_above_the_undisturbed_layer's_highest_heavy_atom_Å": -1.8, "bonded_neighbours_Å": {"Cl139": "Co107 2.34, Co103 2.41, Co102 2.51"}, "bader_charges_e": {"Co108": -0.01, "Mo138": 1.32, "Cl139": -0.59}, "moments_muB": {"cell": 202.46, "Co108": 1.79, "Mo138": 1.81, "Cl139": 0.08}, "work_function_eV": 4.59, "dipole_e_Å": 0.46}, {"state": "the products on the surface", "energy_eV": -5.21, "lengths_Å": {"Mo138–Cl139": 4.1, "Cl139–Co108": 2.42}, "height_of_its_Mo_above_the_undisturbed_layer's_highest_heavy_atom_Å": -2.1, "bonded_neighbours_Å": {"Co108": "Cl139 2.42, 9 Co at 2.44 to 2.50, Mo138 3.09", "Mo138": "Co109 2.24, Co86 2.32, Co87 2.58, Co108 3.09, Cl142 2.28, Cl143 2.34", "Cl139": "Co107 2.31, Co103 2.31, Co108 2.42"}, "bader_charges_e": {"Co108": 0.14, "Mo138": 1.0, "Cl139": -0.57}, "moments_muB": {"cell": 199.4, "Co108": 1.82, "Mo138": -0.68, "Cl139": 0.08}, "work_function_eV": 4.26, "dipole_e_Å": 0.73}], "notes_on_the_results": {"doubts": ["Its saddle wasn't followed down to the reactants and the products.", "The program warned of the electronic state or energy of the products on the surface (changed order).", "Bonds that the equation doesn't show have changed in the products on the surface (Mo138–Cl140 and Mo138–Cl141 parted), and its energy includes that."]}}, {"sort": "an attack at the O that anchors the inhibitor, with a ligand going to the face's Co", "equation": "[C₃H₉O₃Si]* + MoCl₅ → Cl* + [C₃H₉O₃Si]MoCl₄*, where the product has changes beyond this equation (2 more Cl parted from the Mo)", "outcome": "No barrier to the change of bonds was calculated, since in the learned potential this path's top lay over 0.4 eV under the gas, and the precursor didn't stay whole at its start.", "doubts": ["Its way in between the inhibitors wasn't followed all the way from the gas, and may have a higher point.", "Some of these results are doubtful; see the notes after them."], "values": [{"quantity": "reaction energy with all the products on the surface, from the layer and the gas apart", "eV": {"r²SCAN+rVV10": -5.75, "optB88-vdW": -5.07, "rev-vdW-DF2": -5.1}, "agreement": "The slab's 3 methods with dispersion agree on the sign, and span 0.68 eV, or 12% of r²SCAN+rVV10's value."}], "states": [{"state": "the products on the surface", "energy_eV": -5.75, "lengths_Å": {"Mo138–O134": 2.17, "Mo138–Cl139": 5.2, "Cl139–Co110": 3.49}, "height_of_its_Mo_above_the_undisturbed_layer's_highest_heavy_atom_Å": -2.0, "bonded_neighbours_Å": {"Co110": "9 Co at 2.41 to 2.53, Cl142 2.57, Mo138 2.90", "O134": "C133 1.44, Si113 1.73, Mo138 2.17"}, "bader_charges_e": {"Co110": 0.11, "O134": -1.37, "Mo138": 1.21, "Cl139": -0.58}, "moments_muB": {"cell": 198.22, "Co110": 1.81, "O134": -0.05, "Mo138": -1.48, "Cl139": 0.09}, "work_function_eV": 4.09, "dipole_e_Å": 0.86}], "positions_Å": {"the products on the surface": "Co85 -4.21 8.29 12.03; Co88 -1.84 9.14 12.06; Co92 7.01 9.95 12.00; Co97 -3.73 10.79 12.03; Co101 4.62 9.12 12.07; Co102 -1.34 11.57 12.05; Co103 -0.95 13.96 12.09; Co104 -0.50 16.44 12.04; Co106 0.47 9.90 12.02; Co107 0.95 12.42 11.87; Co108 1.42 14.81 12.03; Co110 2.78 10.78 12.06; Co111 3.24 13.19 12.07; Co112 5.16 11.60 12.04; Si113 1.62 8.19 14.13; C133 1.56 9.74 16.48; O134 1.51 9.66 15.04; Mo138 0.60 11.26 13.91; Cl139 5.69 10.22 13.89; Cl140 -3.35 9.38 13.88; Cl141 -1.08 11.57 15.45; Cl142 2.83 12.20 14.20; Cl143 0.01 15.14 13.92"}, "notes_on_the_results": {"doubts": ["The program warned of the electronic state or energy of the products on the surface (changed order).", "Bonds that the equation doesn't show have changed in the products on the surface (Mo138–Cl140 and Mo138–Cl143 parted), and its energy includes that."]}}], "note_on_the_rates": "The bound precursor hardly leaves at these temperatures, so its metal is taken up however slowly it then reacts.", "rates": {"celsius": [250, 400, 550], "gas_pressure_Pa": 10, "log10_collisions_with_a_site_per_second": [4.1, 4.1, 4.0], "the_whole_molecule": {"vibrations": "estimated", "entropy_of_adsorption_J_per_mol_K_at_400_C_and_1_bar": -193, "desorption": {"log10_prefactor_per_second_at_400_C": 17.9, "arrhenius_activation_energy_eV_at_400_C": {"r²SCAN+rVV10": 4.78, "rev-vdW-DF2": 4.12, "optB88-vdW": 4.14}, "log10_rate_constant_per_second": {"r²SCAN+rVV10": [-28.2, -17.9, -11.4], "rev-vdW-DF2": [-21.8, -12.9, -7.3], "optB88-vdW": [-22.0, -13.0, -7.4], "spread": [6.4, 5.0, 4.1]}}, "log10_share_of_sites_taken_if_it_did_not_react": {"r²SCAN+rVV10": [0.0, 0.0, 0.0], "rev-vdW-DF2": [0.0, 0.0, 0.0], "optB88-vdW": [0.0, 0.0, 0.0], "spread": [0.0, 0.0, 0.0]}}, "reactions": [{"equation": "MoCl₅ → MoCl₄* + Cl*, where the product has changes beyond this equation (2 more Cl parted from the Mo)", "note": "By r²SCAN+rVV10 at 250 °C its product mostly falls back, so its rate rests on the assumed further step, and would be higher if that is quicker, as when its parts move apart on the metal or one of them desorbs.", "vibrations": "from the clean face and estimated", "over_its_transition_state_from_the_bound_molecule": {"log10_prefactor_per_second_at_400_C": 13.2, "log10_rate_constant_per_second": {"r²SCAN+rVV10": [12.3, 12.5, 12.6], "rev-vdW-DF2": [10.5, 11.1, 11.5], "optB88-vdW": [10.5, 11.1, 11.5], "spread": [1.8, 1.4, 1.1]}}, "log10_rate_per_site_per_second_if_it_were_the_only_reaction": {"r²SCAN+rVV10": [2.8, 2.2, 1.8], "rev-vdW-DF2": [4.1, 3.9, 3.4], "optB88-vdW": [4.1, 3.8, 3.3], "spread": [1.3, 1.7, 1.6]}}, {"equation": "[C₃H₉O₃Si]* + MoCl₅ → Cl* + [C₃H₉O₃Si]MoCl₄*, where the inhibitor's group is in square brackets, and the product has changes beyond this equation (2 more Cl parted from the Mo)", "note": "No barrier was found on the path to its product, so its rate is an upper limit.", "vibrations": "estimated", "log10_chance_that_a_colliding_molecule_reacts_before_it_leaves": {"r²SCAN+rVV10": [0.0, 0.0, 0.0], "rev-vdW-DF2": [0.0, 0.0, 0.0], "optB88-vdW": [0.0, 0.0, 0.0], "spread": [0.0, 0.0, 0.0]}, "log10_rate_per_site_per_second_if_it_were_the_only_reaction": {"r²SCAN+rVV10": [4.1, 4.1, 4.0], "rev-vdW-DF2": [4.1, 4.1, 4.0], "optB88-vdW": [4.1, 4.1, 4.0], "spread": [0.0, 0.0, 0.0]}}]}}, "notes_on_the_results": {"doubts": ["Of the full layer's 2 molecules, 2 broke further than its equation says, as it was packed."]}, "run_times": ["annealing of the layer with the learned potential PET-MAD and D3(BJ), 2 runs (137 to 162 atoms): 445 to 858 s each on 16 vCPUs (AMD EPYC, Intel Xeon).", "search for the precursor's poses on the layer with the learned potential PET-MAD and D3(BJ), 2 runs (143 to 168 atoms): 1,007 to 1,427 s each on 16 vCPUs (AMD EPYC, Intel Xeon).", "search for the precursor's reaction in the layer with the learned potential PET-MAD and D3(BJ), 4 runs (143 to 168 atoms): 2,727 to 4,726 s each on 16 vCPUs (AMD EPYC, Intel Xeon).", "r²SCAN+rVV10 relaxation of a molecule in the DFT code, with the learned potential PET-MAD choosing the steps (6 atoms): 104 s on 8 vCPUs (AMD EPYC).", "r²SCAN+rVV10 single point of a molecule in the DFT code, with a search for lower electronic states (6 atoms): 59 s on 8 vCPUs (AMD EPYC).", "r²SCAN+rVV10 relaxation, with the learned potential PET-MAD choosing the steps, 18 runs (137 to 168 atoms): 478 to 3,746 s each on 32 vCPUs (AMD EPYC, Intel Xeon).", "anneals by molecular dynamics, and relaxations with a learned potential, and not DFT, 4 runs (143 to 168 atoms): 88 to 120 s each on one shared H100.", "r²SCAN+rVV10 single point, with a search for lower electronic states, 13 runs (137 to 168 atoms): 467 to 1,192 s each on 32 vCPUs (AMD EPYC, Intel Xeon).", "r²SCAN+rVV10 search for a saddle in the DFT code, with the learned potential PET-MAD choosing the steps, 4 runs (143 to 168 atoms): 2,172 to 3,764 s each on 32 vCPUs (AMD EPYC).", "rev-vdW-DF2 single point, with a search for lower electronic states, 12 runs (137 to 168 atoms): 238 to 572 s each on 32 vCPUs (AMD EPYC).", "optB88-vdW single point, with a search for lower electronic states, 12 runs (137 to 168 atoms): 252 to 780 s each on 32 vCPUs (AMD EPYC).", "rev-vdW-DF2 single point of a molecule in the DFT code, with a search for lower electronic states (6 atoms): 35 s on 8 vCPUs (AMD EPYC).", "optB88-vdW single point of a molecule in the DFT code, with a search for lower electronic states (6 atoms): 36 s on 8 vCPUs (AMD EPYC)."]}